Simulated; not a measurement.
{"title": "On NiCl₂(10-14), one Ni atom takes 1 acac in exchange for the surface's halide", "sort": "ligand exchange", "process": "A model of a step in thermal atomic layer etching. Materials and reagents are varied systematically, so this pair needn't be a known or workable etch.", "surface": "NiCl₂(10-14). The reacting atom is one of the top Ni atoms, chosen for its low coordination. It starts with 5 Cl as neighbours, of which no Cl is terminal.", "notation": "Each energy is that of its equation's right side less the left, so it's negative where energy is released. What isn't in square brackets is a gas. acac is acetylacetonate.", "series": [{"series": "On chlorides, heavier halides and chlorinated surfaces, a metal atom takes 1 acac in exchange for the surface's halide", "what_changes": "the surface", "here": "NiCl₂(10-14)"}, {"series": "On the (10-14) face of a dichloride of the CdCl₂ type, a metal atom takes 1 acac in exchange for the surface's halide", "what_changes": "the compound", "here": "NiCl₂"}, {"series": "On NiCl₂(10-14), one Ni atom takes 1 of an anionic ligand in exchange for the surface's halide", "what_changes": "the ligand", "here": "acac"}, {"series": "On NiCl₂(10-14), one Ni atom takes one acac after another", "what_changes": "their number", "here": 1}], "method": {"slab": "The slab was cut from the crystal, at r²SCAN+rVV10's lattice, as a stoichiometric and nonpolar one whose ending the learned potential PET-MAD chose. Both its sides were relaxed in r²SCAN+rVV10 before its lowest atoms were held. Its ions start in high spin, all parallel. The searches for lower electronic states keep that order, and no Hubbard U is used. For this record DFT relaxed all but the 18 held atoms of the slab's 72 (Ni₂₄Cl₄₈), in a periodic cell of 12.48 by 12.48 Å at 112° (1.44 nm²) that is 27.5 Å high.", "dft": "Plane-wave PAW DFT in our DFT code, with a cutoff of 570 eV (around which the plane waves fade out), the Γ point alone, Gaussian smearing of 0.02 eV and a dipole correction. Each gas is one molecule in a box, at the same cutoff. Structures were converged on r²SCAN+rVV10's own forces, to 0.03 eV/Å unless a doubt says otherwise, by our optimiser, in which a learned potential only chooses the next point. Each energy is then a single point with a search for lower electronic states, magnetic ones included. The values in HSE06-D3(BJ), rev-vdW-DF2, RPBE and ωB97M-V are such single points on r²SCAN+rVV10's structures, and not those methods' own minima or saddles. RPBE has no dispersion term, so can put a state that dispersion binds, as it does a large adsorbed molecule, far too high.", "search": "Each changed surface was searched with the potential PET-MAD-S 1.6, learned from r²SCAN without spin, with D3(BJ) added, in 144 to 480 relaxations from random starts, short hot dynamics, ligands placed anew and hops of anions. That potential was shown Mg in place of Ni, and Zn for the reacting atom. The lowest forms were then annealed and ranked again by a second learned potential, for further starts. Only forms in which every ligand is whole and bonded to the reacting atom, and no other metal atom has moved by over 1.6 Å, were counted. Those counts include a deeper search, from new starts and with more moves of anions, for the surface without its Ni atom and 2 Cl. The vacancy was also searched without the limit on moves, which gained 0.1 eV at most. Molecules' shapes and spins were searched with the learned potential OrbMol-v2. DFT relaxed the lowest one or few of each, and its own lowest is given. A lower form may exist.", "crystal": "The bulk crystal is NiCl₂ in the space group R-3m, relaxed in r²SCAN+rVV10, with a 7×7×7 mesh of k-points. It starts as a ferromagnet, and its largest moment in μB ends at 1.7 in HSE06-D3(BJ), 1.5 in RPBE, 1.4 in rev-vdW-DF2, 1.6 in r²SCAN+rVV10 and 1.7 in ωB97M-V."}, "known_errors": ["This sort missed our check against the temperatures at which chlorosilanes and TiCl₄ begin to etch fluoride powders, which tests only an order. Over 17 cases, the energy of an atom's whole removal from one flat face in r²SCAN+rVV10 put 28 of 38 like pairs (74%) in the measured order, where the mark was 75% and chance gives 50%. Those cases rest on seven slabs, and no other ligand or sort of surface was tested.", "A search with twice the effort and another seed led DFT to a form of one of the changed surfaces over 0.1 eV lower in 11 of 46 repeated cases (by up to 1.33 eV). Those repeats were made without any deeper search. On halides, slabs with 1.5 to 2.1 times the atoms changed 12 cases' energies by 0.076 eV on average (2.1% of their mean size), and by at most 0.22. VASP, on the same structures and where it found the same total moments, changed 26 cases' energies by 0.035 eV on average (1.3% of their mean size), and by at most 0.18. A finer k-mesh changed 24 cases' energies by 0.007 eV on average (0.2% of their mean size), and by at most 0.08.", "With two or more ligands on the atom, one search alone can miss a far lower form. ", "Molecules and crystals passed our check of the changes between like cases, against measured or tabulated enthalpies, which include the vibrations that these energies lack. r²SCAN+rVV10's mean errors, with their shares of the enthalpies' mean size, were 0.17 eV (5%) for 19 sublimations of halides, 0.10 eV (9%) for 13 gaseous dimers and adducts, 0.31 eV (33%) for 9 gas reactions that each exchange two to four F for Cl (half of it from InF₃ alone) and 0.33 eV (35%) for 4 reactions that form gaseous acetylacetonates. In the first two groups its values mostly lie above the enthalpies. On r²SCAN+rVV10's structures the four shares were 4, 8, 50 and 52% in HSE06-D3(BJ); 11, 10, 39 and 46% in rev-vdW-DF2; 43, 42, 41 and 53% in RPBE; 4, 5, 35 and 24% in ωB97M-V.", "Energies are electronic ones, extrapolated to no smearing, with no zero-point, thermal or entropy terms and no spin–orbit coupling. They hold for this slab and coverage, and the slab's size wasn't varied for this case.", "These are differences between minima. No barrier was calculated, nor any decomposition of the ligands, and each gas is the one written molecule, though some would condense or form larger ones."], "values": [{"quantity": "energy to take up the last ligand from its acid", "definition": "[the starting surface] + Hacac → [the surface with 1 acac on its Ni atom and 1 Cl fewer] + HCl", "eV": {"r²SCAN+rVV10": 0.16, "HSE06-D3(BJ)": 0.29, "rev-vdW-DF2": 0.31, "RPBE": 0.84, "ωB97M-V": 0.07}, "agreement": "The 4 methods with dispersion agree on the sign, and span 0.24 eV, or 150% of r²SCAN+rVV10's value. RPBE, without dispersion, has the same sign as r²SCAN+rVV10."}, {"quantity": "energy for the atom to leave with its ligands", "definition": "[the surface with 1 acac on its Ni atom and 1 Cl fewer] → [the surface without its Ni atom and 2 Cl] + NiCl(acac)", "eV": {"r²SCAN+rVV10": 2.94, "HSE06-D3(BJ)": 2.74, "rev-vdW-DF2": 2.31, "RPBE": 0.54, "ωB97M-V": 3.05}, "agreement": "The 4 methods with dispersion agree on the sign, and span 0.74 eV, or 25% of r²SCAN+rVV10's value. RPBE, without dispersion, has the same sign as r²SCAN+rVV10."}, {"quantity": "energy for the atom to leave as its plain halide", "definition": "[the starting surface] → [the surface without its Ni atom and 2 Cl] + NiCl₂", "eV": {"r²SCAN+rVV10": 3.42, "HSE06-D3(BJ)": 3.31, "rev-vdW-DF2": 2.75, "RPBE": 1.39, "ωB97M-V": 3.47}, "agreement": "The 4 methods with dispersion agree on the sign, and span 0.72 eV, or 21% of r²SCAN+rVV10's value. RPBE, without dispersion, has the same sign as r²SCAN+rVV10."}, {"quantity": "energy of the whole removal from this site", "definition": "[the starting surface] + Hacac → [the surface without its Ni atom and 2 Cl] + NiCl(acac) + HCl", "eV": {"r²SCAN+rVV10": 3.1, "HSE06-D3(BJ)": 3.03, "rev-vdW-DF2": 2.61, "RPBE": 1.38, "ωB97M-V": 3.12}, "agreement": "The 4 methods with dispersion agree on the sign, and span 0.51 eV, or 16% of r²SCAN+rVV10's value. RPBE, without dispersion, has the same sign as r²SCAN+rVV10."}, {"quantity": "energy of the whole removal from the bulk crystal", "definition": "[one Ni atom's share of the bulk crystal] + Hacac → NiCl(acac) + HCl", "eV": {"r²SCAN+rVV10": 2.29, "HSE06-D3(BJ)": 2.29, "rev-vdW-DF2": 1.89, "RPBE": 0.88, "ωB97M-V": 2.28}, "agreement": "The 4 methods with dispersion agree on the sign, and span 0.40 eV, or 17% of r²SCAN+rVV10's value. RPBE, without dispersion, has the same sign as r²SCAN+rVV10."}], "notes": ["HSE06-D3(BJ)'s values are less sure, since the program warned of the surface with 1 acac on its Ni atom and 1 Cl fewer (dispersion reference change)."], "states": {"about": "All of these are r²SCAN+rVV10's, unless a key names another method. An atom's number is its place in the cell, and a bonded neighbour is any atom within about 1.3 times the sum of the covalent radii. Atoms' moments are Hirshfeld's. A slab's gap and edges are those of the whole thin slab at its k-points, surface states and underside included, so they aren't the material's own. Where a molecule has no bound empty level, its LUMO is a state of its box. The dipole is the whole cell's, and is positive where its positive end is on top. Numbers differ from state to state. Positions are those of the reacting atom, its ligands and their bonded neighbours, or of the atoms around a vacancy, with the vacuum along +z.", "each": [{"state": "the starting surface", "formula": "Ni₂₄Cl₄₈", "bonded_neighbours_Å": {"Ni23": "Cl61 2.30, Cl66 2.30, Cl48 2.32, Cl58 2.41, Cl57 2.41"}, "bonds_that_tie_it_to_the_surface_Å": {"Ni23": [2.3, 2.3, 2.32, 2.41, 2.41]}, "bader_charges_e": {"Ni23": 1.11}, "moments_muB": {"cell": 48.0, "Ni23": 1.62, "sizes on the other Ni": "1.59 to 1.62"}, "gap_eV": {"r²SCAN+rVV10": 1.77, "HSE06-D3(BJ)": 3.66}, "band_edges_from_the_vacuum_eV": {"r²SCAN+rVV10": {"highest_filled": -6.74, "lowest_empty": -4.97}, "HSE06-D3(BJ)": {"highest_filled": -7.54, "lowest_empty": -3.88}}, "dipole_e_Å": 0.0, "positions_Å": "Ni23 9.66 1.98 13.49; Cl48 9.74 2.10 11.17; Cl57 9.17 4.34 13.56; Cl58 12.03 2.41 13.56; Cl61 10.26 -0.20 13.86; Cl66 7.41 1.73 13.87"}, {"state": "the surface with 1 acac on its Ni atom and 1 Cl fewer", "formula": "Ni₂₄C₅H₇O₂Cl₄₇", "other_starts_relaxed_by_dft_lie_higher_by_eV": [0.0, 0.0, 0.0], "bonded_neighbours_Å": {"Ni23": "O72 1.95, O78 2.08, Cl65 2.39, Cl58 2.42, Cl57 2.45, Cl48 2.46"}, "bonds_that_tie_it_to_the_surface_Å": {"Ni23": [2.39, 2.42, 2.45, 2.46]}, "ligands'_bonds_to_metal_atoms_Å": ["acac: O72–Ni23 1.95, O78–Ni23 2.08, O78–Ni24 2.06"], "rise_from_its_starting_place_Å": 0.34, "bader_charges_e": {"Ni23": 1.21, "O72": -1.19, "O78": -1.22, "sum over the ligands": -0.61}, "moments_muB": {"cell": 48.0, "Ni23": 1.62, "sizes on the other Ni": "1.59 to 1.64"}, "gap_eV": {"r²SCAN+rVV10": 1.5, "HSE06-D3(BJ)": 3.18}, "band_edges_from_the_vacuum_eV": {"r²SCAN+rVV10": {"highest_filled": -5.88, "lowest_empty": -4.38}, "HSE06-D3(BJ)": {"highest_filled": -6.5, "lowest_empty": -3.32}}, "dipole_e_Å": 0.58, "positions_Å": "Ni23 9.84 2.14 13.82; Ni24 12.56 0.20 13.57; Cl48 9.80 2.11 11.36; Cl57 9.16 4.48 13.55; Cl58 12.22 2.54 13.59; Cl65 7.48 1.75 13.87; O72 9.85 2.50 15.74; C73 9.56 1.62 16.59; C74 9.12 2.10 17.94; C75 9.61 0.22 16.35; C76 10.18 -0.40 15.25; C77 10.37 -1.88 15.30; O78 10.60 0.24 14.19; H79 9.62 3.04 18.17; H80 9.30 1.37 18.72; H81 8.05 2.30 17.89; H82 9.28 -0.42 17.15; H83 11.29 -2.12 15.84; H84 10.46 -2.30 14.30; H85 9.55 -2.35 15.83"}, {"state": "Hacac", "formula": "C₅H₈O₂", "bonded_neighbours_Å": {"H1": "O8 1.03"}, "bader_charges_e": {"H1": 0.65, "O8": -1.2}}, {"state": "HCl", "formula": "HCl", "bonded_neighbours_Å": {"H1": "Cl2 1.28"}, "bader_charges_e": {"H1": 0.29, "Cl2": -0.29}}, {"state": "the surface without its Ni atom and 2 Cl", "formula": "Ni₂₃Cl₄₆", "other_starts_relaxed_by_dft_lie_higher_by_eV": [0.0, 1.11], "bonded_neighbours_Å": {"Cl47": "Ni19 2.32, Ni16 2.32", "Cl57": "Ni23 2.20, Ni19 2.41", "Cl56": "Ni22 2.20, Ni16 2.41", "Ni23": "Cl57 2.20, Cl59 2.24, Cl60 2.29, Cl58 2.30", "Ni22": "Cl56 2.20, Cl63 2.24, Cl54 2.29, Cl45 2.29", "Cl59": "Ni23 2.24, Ni17 2.34", "Ni21": "Cl52 2.36, Cl53 2.37, Cl55 2.38, Cl58 2.40, Cl33 2.40, Cl60 2.44", "Ni17": "Cl61 2.29, Cl33 2.32, Cl59 2.34, Cl48 2.39, Cl60 2.41"}, "moments_muB": {"cell": 46.0, "sizes on the other Ni": "1.59 to 1.64"}, "gap_eV": {"r²SCAN+rVV10": 1.41, "HSE06-D3(BJ)": 3.27}, "dipole_e_Å": 0.2, "positions_Å": "Ni17 15.47 -1.84 13.50; Ni21 15.00 0.59 11.11; Ni22 6.77 4.25 13.47; Ni23 12.85 0.17 13.47; Cl47 9.73 2.09 11.12; Cl56 8.97 4.28 13.61; Cl57 12.05 2.21 13.61; Cl59 13.18 -2.00 13.97"}, {"state": "NiCl(acac)", "formula": "NiC₅H₇O₂Cl", "other_starts_relaxed_by_dft_lie_higher_by_eV": [0.26], "bonded_neighbours_Å": {"Ni1": "O3 1.87, O9 1.87, Cl2 2.08"}, "bader_charges_e": {"Ni1": 1.15, "Cl2": -0.58, "O3": -1.19, "O9": -1.19}, "moments_muB": {"molecule": 2.0, "Ni1": 1.59, "Cl2": 0.17}, "homo_lumo_gap_eV": {"r²SCAN+rVV10": 1.8, "HSE06-D3(BJ)": 3.87}, "positions_Å": "Ni1 10.23 10.92 8.49; Cl2 10.61 12.79 9.32; O3 10.93 9.25 8.97; C4 10.27 8.16 8.98; C5 11.02 6.97 9.49; C6 8.94 8.03 8.55; C7 8.20 9.06 7.98; C8 6.82 8.79 7.45; O9 8.60 10.27 7.83; H10 10.41 6.06 9.47; H11 11.36 7.17 10.51; H12 11.91 6.82 8.88; H13 8.49 7.05 8.61; H14 6.53 7.75 7.57; H15 6.78 9.07 6.40; H16 6.11 9.44 7.97"}, {"state": "NiCl₂", "formula": "NiCl₂", "bonded_neighbours_Å": {"Ni1": "Cl3 2.04, Cl2 2.04"}, "bader_charges_e": {"Ni1": 0.99, "Cl3": -0.49}, "moments_muB": {"molecule": 2.0, "Ni1": 1.55, "Cl2": 0.22, "Cl3": 0.22}}]}, "run_times": ["r²SCAN+rVV10 relaxation in our DFT code, with the learned potential PET-MAD choosing the steps, 11 runs (69 to 85 atoms): 149 to 339 s each on 16 vCPUs (AMD EPYC).", "r²SCAN+rVV10 single point in our DFT code, with a search for lower electronic states, 11 runs (69 to 85 atoms): 85 to 208 s each on 16 vCPUs (AMD EPYC).", "search for low forms with the learned potential PET-MAD and D3(BJ), 3 runs (69 to 85 atoms): 607 to 751 s each on 16 vCPUs (AMD EPYC, Intel Xeon).", "search for low forms with the learned potential PET-MAD and D3(BJ), 3 runs (69 to 72 atoms): 618 to 865 s each on 32 vCPUs (AMD EPYC, Intel Xeon).", "rev-vdW-DF2 single point in our DFT code, with a search for lower electronic states, 4 runs (69 to 85 atoms): 80 to 385 s each on 16 vCPUs (AMD EPYC, Intel Xeon).", "RPBE single point in our DFT code, with a search for lower electronic states, 4 runs (69 to 85 atoms): 42 to 64 s each on 16 vCPUs (AMD EPYC).", "HSE06-D3(BJ) single point in our DFT code, with a search for lower electronic states, 4 runs (69 to 85 atoms): 21 to 28 s each on one H200.", "ωB97M-V single point in our DFT code, with a search for lower electronic states, 4 runs (69 to 85 atoms): 49 to 63 s each on one H200.", "anneals by molecular dynamics, and relaxations with a learned potential, and not DFT, 3 runs (69 to 85 atoms): 97 to 121 s each on one shared H100.", "search for a molecule's low forms with the learned potential OrbMol-v2, 4 runs (2 to 16 atoms): 9 to 275 s each on 8 vCPUs (AMD EPYC).", "r²SCAN+rVV10 relaxation of a molecule in our DFT code, with the learned potential OrbMol-v2 choosing the steps, 5 runs (2 to 16 atoms): 13 to 259 s each on 16 vCPUs (AMD EPYC).", "r²SCAN+rVV10 single point of a molecule in our DFT code, with a search for lower electronic states, 3 runs (2 to 15 atoms): 37 to 88 s each on 8 vCPUs (AMD EPYC).", "rev-vdW-DF2 single point of a molecule in our DFT code, with a search for lower electronic states, 3 runs (2 to 15 atoms): 21 to 54 s each on 8 vCPUs (AMD EPYC).", "RPBE single point of a molecule in our DFT code, with a search for lower electronic states, 3 runs (2 to 15 atoms): 9 to 25 s each on 8 vCPUs (AMD EPYC).", "HSE06-D3(BJ) single point of a molecule in our DFT code, with a search for lower electronic states, 3 runs (3 to 16 atoms): 13 to 19 s each on one H200.", "ωB97M-V single point of a molecule in our DFT code, with a search for lower electronic states, 2 runs (3 to 15 atoms): 21 to 22 s each on one H200.", "HSE06-D3(BJ) single point of a molecule in our DFT code, with a search for lower electronic states (2 atoms): 17 s on 8 vCPUs (AMD EPYC).", "ωB97M-V single point of a molecule in our DFT code, with a search for lower electronic states (2 atoms): 60 s on 8 vCPUs (AMD EPYC).", "r²SCAN+rVV10 single point of a molecule in our DFT code, with a search for lower electronic states, 2 runs (16 atoms): 108 to 196 s each on 16 vCPUs (AMD EPYC).", "rev-vdW-DF2 single point of a molecule in our DFT code, with a search for lower electronic states (16 atoms): 95 s on 16 vCPUs (AMD EPYC).", "RPBE single point of a molecule in our DFT code, with a search for lower electronic states (16 atoms): 41 s on 16 vCPUs (AMD EPYC).", "ωB97M-V single point of a molecule in our DFT code, with a search for lower electronic states (16 atoms): 42 s on one H100.", "r²SCAN+rVV10 single point of the bulk crystal in our DFT code, with a search for lower electronic states (3 atoms): 4 s on 16 vCPUs (AMD EPYC).", "rev-vdW-DF2 single point of the bulk crystal in our DFT code, with a search for lower electronic states (3 atoms): 5 s on 16 vCPUs (AMD EPYC).", "RPBE single point of the bulk crystal in our DFT code, with a search for lower electronic states (3 atoms): 4 s on 16 vCPUs (AMD EPYC).", "HSE06-D3(BJ) single point of the bulk crystal in our DFT code, with a search for lower electronic states (3 atoms): 46 s on 16 vCPUs (AMD EPYC).", "ωB97M-V single point of the bulk crystal in our DFT code, with a search for lower electronic states (3 atoms): 14 s on one H200."]}